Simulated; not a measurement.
{"formula": "CaScNi10", "space_group": "Pmmm", "property": "plasma frequency and Fermi velocity", "method": {"name": "r²SCAN", "program": "The DFT code and BoltzTraP2 26.3.1", "known_error": "In our tests on 28 metals, its plasma frequencies missed the measured ones by 13% in the median and were mostly too high, most of all in the magnets Fe and FeSn, at 1.7 and 2.6 times the measured."}, "notes": ["BoltzTraP2 interpolated the bands from 4036 irreducible k-points. The sums over the Fermi surface are at 300 K, without spin–orbit coupling. The plasma frequency is Drude's, unscreened. All electrons are taken to have one mean free path λ, which isn't calculated. Correlations that make electrons heavier are left out.", "These are the figures of the magnetic order that is given, and can change much with that order.", "The remaining notes are on the crystal's structure and ground state.", "r²SCAN can give a metal moments that are too large, or that the real one lacks, and can choose the wrong order."], "structure": {"cell": {"a": 3.907, "b": 4.788, "c": 8.299}, "sites": [["Ca", "1a", 0, 0, 0], ["Sc", "1g", 0, 0.5, 0.5], ["Ni", "1d", 0.5, 0, 0.5], ["Ni", "1f", 0.5, 0.5, 0], ["Ni", "2q", 0, 0, 0.3408], ["Ni", "2r", 0, 0.5, 0.1768], ["Ni", "4v", 0.5, 0.2538, 0.2567]], "relaxed_in": "r²SCAN", "starting_structure": "a calculated one, made by putting other elements into a structure from the Materials Project or the Crystallography Open Database and relaxing it with the learned potential PET-OMat"}, "values": {"plasma_frequency_eV": 4.04, "rms_fermi_velocity_1e5_m_per_s": 3.24, "resistivity_times_mean_free_path_1e-16_ohm_m2": 11.7, "lowest_plasma_frequency_eV": 3.66, "highest_plasma_frequency_eV": 4.47, "resistivity_times_mean_free_path_along_best_axis_1e-16_ohm_m2": 9.22, "resistivity_times_mean_free_path_along_worst_axis_1e-16_ohm_m2": 14.5, "spin_polarisation_of_current_percent": 19}, "ground_state": {"method": "r²SCAN", "program": "dft", "energy_above_hull_meV_per_atom": 8, "magnetic_order": "ferromagnetic"}, "notes_on_the_results": {"notes": ["The plasma frequency is 4.47 eV along a, 3.94 along b and 3.66 along c, with a root mean square of 4.04.", "The resistivity times λ is 9.22 × 10⁻¹⁶ Ω m² along a, 12.7 along b and 14.5 along c, with a harmonic mean of 11.7.", "The mean plasma frequency is 3.11 eV for the majority spin and 2.58 eV for the minority spin, which add in squares. In these sums the two spins have 0.16 and 0.61 states per eV and atom, with root-mean-square velocities of 5.55 and 2.32 × 10⁵ m/s. With one relaxation time, the current's spin polarisation is 19%, in favour of the majority spin."]}, "run_times": {"this_property": ["r²SCAN single point with band energies, 23 runs (12 atoms, 576 k-points, spin-polarised): from 28 s (bands at 92 k-points) to 70 s (bands at 320 k-points) on 16 vCPUs (AMD EPYC), summing to 17 min.", "BoltzTraP2, band interpolation and Boltzmann transport, 4 runs (12 atoms, 23 bands): from 8 s (92 irreducible k-points) to 21 s (1,500 irreducible k-points) on 4 vCPUs (Intel Xeon), summing to 49 s.", "BoltzTraP2, band interpolation and Boltzmann transport (12 atoms, 23 bands, 4,036 irreducible k-points): 2.1 min on 32 vCPUs (AMD EPYC).", "Together these used 5.7 vCPU-hours."]}}